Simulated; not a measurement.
{"formula": "HfNiAs", "space_group": "P-6m2", "property": "plasma frequency and Fermi velocity", "method": {"name": "r²SCAN", "program": "The DFT code and BoltzTraP2 26.3.1", "known_error": "In our tests on 28 metals, its plasma frequencies missed the measured ones by 13% in the median and were mostly too high, most of all in the magnets Fe and FeSn, at 1.7 and 2.6 times the measured."}, "notes": ["BoltzTraP2 interpolated the bands from 330 irreducible k-points. The sums over the Fermi surface are at 300 K, without spin–orbit coupling. The plasma frequency is Drude's, unscreened. All electrons are taken to have one mean free path λ, which isn't calculated. Correlations that make electrons heavier are left out."], "structure": {"cell": {"a": 3.878, "c": 3.586}, "sites": [["Hf", "1a", 0, 0, 0], ["Ni", "1d", "1/3", "2/3", 0.5], ["As", "1f", "2/3", "1/3", 0.5]], "relaxed_in": "r²SCAN", "starting_structure": "a calculated one from the Alexandria database"}, "values": {"plasma_frequency_eV": 4.49, "rms_fermi_velocity_1e5_m_per_s": 4.49, "resistivity_times_mean_free_path_1e-16_ohm_m2": 11.8, "lowest_plasma_frequency_eV": 4.23, "highest_plasma_frequency_eV": 4.95, "resistivity_times_mean_free_path_along_best_axis_1e-16_ohm_m2": 9.1, "resistivity_times_mean_free_path_along_worst_axis_1e-16_ohm_m2": 13.9}, "ground_state": {"method": "r²SCAN", "program": "dft", "energy_above_hull_meV_per_atom": 27, "magnetic_order": "none"}, "notes_on_the_results": {"notes": ["The plasma frequency is 4.23 eV in the ab plane and 4.95 along c, with a root mean square of 4.49. On their own k-mesh, these sums have 0.60 states per eV and atom at the Fermi level.", "The resistivity times λ is 13.9 × 10⁻¹⁶ Ω m² in the ab plane and 9.10 along c, with a harmonic mean of 11.8.", "The remaining notes are on the crystal's structure and ground state.", "The crystal lies 27 meV per atom above another structure of this formula, one from Alexandria in space group P6_3/mmc."]}, "run_times": {"this_property": ["r²SCAN single point with band energies, 3 runs (3 atoms, 1,100 k-points): from 10 s (bands at 330 k-points) to 23 s (bands at 320 k-points) on 4 vCPUs (Intel Xeon), summing to 46 s.", "BoltzTraP2, band interpolation and Boltzmann transport, 2 runs (3 atoms, 3 bands): 5 s (133 irreducible k-points) and 6 s (330 irreducible k-points) on 4 vCPUs (AMD EPYC).", "Together these used 3.8 vCPU-minutes."]}}